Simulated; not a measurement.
{"formula": "CsSrNpBr6", "space_group": "P-31c", "property": "magnetic ordering temperature, exchange couplings and magnons", "method": {"name": "r²SCAN+U (U = 1 eV on Np) fit to collinear orders' energies, with a classical Monte Carlo", "program": "The DFT code and UppASD 6.0.2", "known_error": "Our tests had too few crystals with such spins to give its error."}, "notes": ["These values belong to the calculated collinear order, which may well not be the real one, and another order would have others.", "The couplings are from the energies of collinear orders, with the relaxed crystal held. 9 runs were made, in cells of up to 36 atoms. The k-meshes have 9 to 18 points.", "The remaining notes are on the crystal's structure and ground state.", "The ground state's moments on neptunium are the spins alone, without the orbital moments that spin–orbit coupling brings. The real moments on neptunium, and their order, may be quite different, or they may vanish.", "With spin–orbit coupling a gap in r²SCAN+U is usually too narrow, so it needn't be nearer the real one than the gap without.", "r²SCAN+U can choose the wrong magnetic order, or give one to a crystal that really has none."], "caution": "Some of these results are doubtful; see the notes after them.", "values": {"curie_temperature_K": null}, "structure": {"cell": {"a": 7.864, "c": 15.332}, "sites": [["Cs", "2b", 0, 0, 0], ["Sr", "2c", "1/3", "2/3", 0.25], ["Np", "2d", "2/3", "1/3", 0.25], ["Br", "12i", 0.0124, 0.3798, 0.6416]], "relaxed_in": "r²SCAN+U (U = 1 eV on Np)", "starting_structure": "a calculated one from the Alexandria database"}, "ground_state": {"method": "r²SCAN+U", "program": "dft", "energy_above_hull_meV_per_atom": 32, "magnetic_order": "ferromagnetic", "kind_of_order_is_decided_in_this_method": false}, "notes_on_the_results": {"notes": ["The fit is too poor for any of the figures below to be given as a value. Such a misfit comes from couplings of more than two spins, from orbitals that are filled differently in different orders, or from longer couplings than could be fitted.", "They are fitted to E = −Σ J e·e over pairs of unit vectors, so a positive J favours parallel spins. There are 2 couplings, out to 8.9 Å, which take in those of longer bonds. Of the couplings, 1 is too small to tell from none, and taken as none. The fit misses the energies by 0.00 meV per spin, where those energies span 0.01 meV per spin. The spins are Np 4.0 μB, by the orders' net moments. Spin–orbit coupling is left out, and the functional describes the f moments of Np badly, so what follows may be far from the truth.", "No coupling reaches 0.01 meV, so its spins are as good as free, and there are no values.", "The remaining notes are on the crystal's structure and ground state.", "The magnetic order is undecided, since the lowest states are too close to rank with confidence. The spins lie 7.9 Å or more apart and hardly couple, so they would be paramagnetic at all but the lowest temperatures."]}, "run_times": {"this_property": ["r²SCAN+U single point, 2 runs (18 atoms, 18 k-points, spin-polarised): 1.7 to 2.5 min each on 4 vCPUs (Intel Xeon).", "r²SCAN+U single point, 7 runs (36 atoms, spin-polarised): from 30 s (9 k-points) to 1.7 min (12 k-points) on 16 vCPUs, summing to 7.5 min.", "Together these used 2.3 vCPU-hours."]}}